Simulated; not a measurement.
{"formula": "Ca4Ti3O10", "space_group": "Pbca", "property": "a calculation that gave no result", "of": {"calculation": "a core-hole calculation", "settings": {"element": "Ti", "functional": "hse06"}}, "method": {"name": "a core-hole calculation in HSE06, for the crystal as relaxed in r²SCAN", "program": "dft"}, "notes": ["The remaining notes are on the crystal's structure and ground state.", "The gap in r²SCAN is typically 20 to 30% too narrow, by our tests."], "structure": {"cell": {"a": 5.392, "b": 5.453, "c": 27.007}, "sites": [["Ca", "8c", 0.0056, 0.0391, 0.4304], ["Ca", "8c", 0.0073, 0.5408, 0.7949], ["Ti", "4a", 0, 0, 0], ["Ti", "8c", 0.0005, 0.0082, 0.8578], ["O", "8c", 0.0644, 0.5193, 0.2877], ["O", "8c", 0.0736, 0.5175, 0.5704], ["O", "8c", 0.2104, 0.7125, 0.1512], ["O", "8c", 0.2107, 0.7081, 0.8692], ["O", "8c", 0.2093, 0.7095, 0.9891]], "relaxed_in": "r²SCAN", "starting_structure": "a calculated one from the Materials Project"}, "ground_state": {"method": "r²SCAN", "program": "dft", "energy_above_hull_meV_per_atom": 7, "magnetic_order": "none"}, "notes_on_the_results": {"notes": ["The supercell needed more memory than a run is given here."]}, "run_times": {"this_calculation": ["HSE06 single point (68 atoms, 12 k-points): 98 s on 16 vCPUs (AMD EPYC).", "r²SCAN DFPT permittivity and Born charges with their ground state (68 atoms, 30 k-points, further k-points of its own for the field's response): 2.5 min on 16 vCPUs (AMD EPYC).", "pydefect, image-charge correction: 1 s on 4 vCPUs (Intel Xeon).", "HSE06 ΔSCF core-level binding energy from a ground state and a spin-polarised core-hole run, out of memory (272 atoms, 3 k-points): 1.9 min on 16 vCPUs (AMD EPYC).", "Together these used 97 vCPU-minutes."]}}